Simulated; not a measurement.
{"material": "amorphous SiO₂/largely crystalline HfO₂ with an oxide layer of 50% Ag and 50% Lu, at 10.9×10¹⁴ cations/cm²", "family": "thinner and thicker dipole layers between amorphous silica and largely crystalline hafnia", "design": {"dopant": "Lu", "codopant": "Ag", "share": 50, "cations": 12}, "added_cations_1e14_per_cm2": {"Ag": 5.44, "Lu": 5.44}, "method": "Learned potentials made this structure. NEP89 quenched the two films, and PET-MAD relaxed them, and then, with every mass set to 25 u, melted the middle of the stack at 5000 K, held it at 3200 K for 4.5 ps, cooled it to 1400 K in 9 ps and then to 100 K, and relaxed it. r²SCAN at 500 eV (PAW, Γ point, dipole correction) then relaxed it for up to 12 steps, towards 0.12 eV/Å. Atoms tagged 0 stayed where the potentials put them, and those tagged 2 moved as one body. The undoped stacks' and crystalline oxides' values were calculated beforehand in the DFT code, with the same PAW files. A threshold shift is the vacuum step of a blank, which is the same stack with a layer of HfO₂, less this stack's. The blank's layer has as many cations as this one. What HSE06 adds to the blank is taken from a blank with eight. No cell was tested for whether bonds still join the silica to the hafnia.", "check_against_measurements": "At this dose the method failed its check. With La, Al and Y, mean shifts from the blank were 0.37 V off, where predicting no shift gives 0.29, though the three came out in the measured order. From the stack with no layer, which wasn't the check's zero, they were 0.20 V off. The measured values were interpolated or scaled from other doses, and the other elements and quantities are unchecked at this one. No measured shift was compared for Ag. No measured shift was compared for Lu.", "limits": "There is no silicon channel, gate metal or fixed charge, and the layer was put at the interface by hand. The potentials have no explicit long-range electrostatics. PET-MAD's energies favour large dipoles more than r²SCAN's do, so it probably exaggerates differences between layers. The slab's free faces can set its gap. The melt's height is fixed by an assumed volume for each oxide, which the added thickness mostly repeats.", "note": "This is one small glass. Its step scatters from glass to glass by 0.6 to 1.2 V, depending on the layer, so only the mean of many is a prediction. A state's shares are as the DFT code divides it among the atoms, and another division would give other shares.", "zero_of_the_shifts": "The blank only adds HfO₂ to HfO₂, which should shift nothing, yet its vacuum step lies 0.41 ± 0.05 V from that of the stack with no layer, for an unknown cause. So the zero of these shifts is unsure by about that much, and those from the blank were mostly more negative than the measured ones.", "threshold_shift_of_all_cells_V": {"mean": -1.001, "standard_error": 0.092, "cells": 122, "mean_from_the_stack_with_no_layer": -0.573}, "r2SCAN": {"vacuum_step_hafnia_less_silica_eV": 1.296, "slab_gap_eV": 1.55, "highest_filled_state_shares": {"O": 0.49, "Si": 0.0, "Hf": 0.02, "Ag": 0.47, "Lu": 0.02}, "lowest_empty_state_shares": {"O": 0.48, "Si": 0.09, "Hf": 0.0, "Ag": 0.42, "Lu": 0.0}, "threshold_shift_V": -2.635, "largest_force_left_eV_per_angstrom": 0.103, "dopants": {"Ag": {"effective_coordination_number": 2.36, "oxygen_bond_angstrom": 2.213, "share_of_its_oxygens_on_Si": 0.42, "share_of_its_oxygens_on_Hf": 0.5}, "Lu": {"effective_coordination_number": 4.98, "oxygen_bond_angstrom": 2.179, "share_of_its_oxygens_on_Si": 0.18, "share_of_its_oxygens_on_Hf": 0.77}}, "Si_O_Si_bridges": 44, "oxygens_on_one_Si": 8, "O_O_bonds": 0}, "structure_from_the_learned_potentials": {"cell_angstrom": [10.5, 10.5, 30.0], "elements": "O O O O O O O O O O Si O O Si O Si O Si Si Si O O Si O Si Si O O O O O O O O O Si Si Si Si O O O O Si Si Si Si O O O O O O Si O Si Si Si O Si Si O O O Si O O O O O O O Hf O O Hf O O O Hf Hf O Hf O Hf Hf Hf Hf O Hf O O Hf O O O Hf Hf Hf O O O O O O O O O O O O Hf Hf O Hf Hf O O O Hf O O Hf O O O O O Hf O O O O O O Hf O O Hf O O O O Hf O Ag O O O O Lu Lu Ag O O O O Ag Ag Ag O Ag Lu O Lu Lu O Lu", "tags": "000000101001100110010111001110000001011111110011010100101011101010111111111211222211112211212122112222211112221211221211111121212122122122112222111111111111111111111111", "positions_angstrom": [[5.554, 1.892, 6.268], [6.562, 4.452, 5.76], [10.26, 9.547, 7.705], [0.335, 1.472, 8.824], [4.855, 10.169, 7.632], [3.696, 0.195, 5.292], [7.622, 4.422, 12.117], [0.95, 10.071, 5.378], [0.715, 9.909, 14.622], [6.982, 8.707, 7.733], [5.445, 3.518, 6.562], [4.286, 3.746, 13.898], [4.945, 0.667, 11.407], [2.313, 3.588, 6.196], [0.058, 5.784, 7.971], [3.467, 7.635, 9.672], [10.455, 5.81, 12.406], [0.138, 5.9, 6.356], [1.889, 1.726, 8.428], [4.468, 7.202, 12.49], [4.656, 7.613, 8.537], [2.137, 7.053, 8.985], [1.301, 3.2, 20.033], [7.943, 3.651, 9.602], [2.177, 0.62, 5.752], [10.296, 10.442, 9.034], [7.867, 1.873, 11.511], [1.923, 10.318, 12.232], [9.95, 3.404, 11.397], [8.821, 9.131, 5.675], [3.919, 3.954, 6.104], [5.776, 3.847, 8.152], [0.394, 7.495, 6.006], [2.238, 0.575, 7.36], [6.264, 9.827, 5.492], [5.809, 9.818, 11.514], [7.304, 8.705, 6.12], [2.268, 10.326, 10.618], [0.783, 6.23, 9.336], [10.414, 8.429, 12.51], [8.946, 0.013, 9.952], [6.436, 5.675, 10.173], [3.4, 6.909, 13.635], [0.641, 4.479, 11.711], [7.601, 5.665, 6.202], [6.919, 4.729, 8.956], [8.539, 0.391, 11.497], [5.005, 8.762, 12.475], [7.612, 5.646, 7.824], [3.856, 6.835, 11.014], [9.173, 5.46, 5.755], [9.795, 0.424, 12.537], [2.057, 3.175, 7.743], [10.387, 9.056, 6.162], [0.896, 9.77, 9.99], [5.102, 0.3, 6.148], [7.025, 5.88, 11.699], [5.566, 8.991, 8.498], [1.172, 4.947, 10.233], [0.482, 9.883, 13.043], [8.376, 3.349, 11.148], [7.103, 7.134, 5.665], [5.818, 6.294, 12.668], [1.957, 2.213, 5.329], [9.824, 7.142, 11.742], [1.336, 4.87, 5.846], [6.012, 9.315, 9.992], [8.195, 7.004, 11.789], [2.659, 1.278, 9.84], [10.245, 7.16, 10.171], [3.327, 9.198, 10.142], [7.341, 9.955, 12.057], [3.012, 6.044, 20.539], [4.788, 1.814, 16.995], [4.209, 7.378, 16.758], [1.317, 7.205, 23.176], [4.8, 6.826, 21.152], [3.489, 0.422, 19.086], [8.316, 5.839, 24.652], [10.067, 4.54, 24.281], [4.819, 1.956, 23.179], [4.819, 5.836, 24.648], [8.119, 8.271, 18.837], [7.98, 4.674, 19.675], [9.955, 5.517, 20.535], [0.185, 0.15, 17.007], [6.565, 9.789, 24.278], [6.57, 4.543, 24.279], [9.897, 9.032, 18.112], [6.47, 5.78, 20.566], [6.565, 8.316, 22.886], [1.149, 6.951, 20.958], [1.316, 1.954, 23.18], [9.083, 4.008, 16.758], [1.316, 8.645, 24.701], [8.315, 0.587, 24.655], [6.636, 0.489, 20.554], [9.985, 0.468, 20.495], [10.065, 9.79, 24.279], [3.068, 3.066, 22.895], [10.067, 3.066, 22.893], [8.314, 8.646, 24.698], [4.82, 3.396, 24.705], [10.472, 3.878, 19.325], [10.461, 1.101, 18.695], [1.069, 9.593, 20.422], [1.848, 9.25, 17.374], [4.813, 0.587, 24.651], [10.067, 8.316, 22.889], [3.067, 8.317, 22.889], [8.361, 9.674, 20.315], [8.316, 7.204, 23.174], [1.086, 8.097, 19.027], [8.261, 6.847, 21.033], [4.816, 7.205, 23.174], [3.068, 4.54, 24.281], [1.67, 4.478, 20.965], [1.318, 5.835, 24.649], [6.985, 2.176, 15.464], [4.146, 5.672, 17.65], [6.025, 4.803, 17.023], [5.272, 9.953, 15.985], [6.598, 0.735, 16.946], [5.203, 9.582, 20.8], [8.318, 3.397, 24.705], [8.356, 1.638, 21.099], [10.064, 5.787, 22.693], [6.606, 6.798, 18.882], [8.317, 1.954, 23.181], [4.959, 1.781, 21.058], [1.316, 3.394, 24.708], [3.059, 0.538, 22.694], [4.614, 4.824, 19.575], [3.067, 5.789, 22.695], [10.062, 0.538, 22.696], [3.306, 9.983, 20.758], [4.816, 8.644, 24.702], [6.564, 0.538, 22.695], [7.835, 5.247, 17.711], [1.11, 1.9, 21.003], [1.314, 0.586, 24.653], [6.568, 5.788, 22.691], [6.57, 3.067, 22.892], [3.065, 9.792, 24.279], [6.683, 9.502, 18.178], [6.412, 7.996, 15.97], [0.564, 2.016, 16.173], [2.311, 6.067, 18.573], [9.924, 6.698, 18.974], [0.968, 5.206, 15.535], [5.229, 3.33, 15.673], [4.419, 2.386, 19.054], [5.191, 2.036, 9.674], [8.741, 0.548, 16.445], [2.335, 3.024, 18.807], [3.354, 4.404, 16.404], [1.738, 3.903, 12.66], [2.228, 8.194, 15.213], [3.99, 10.42, 14.299], [10.067, 6.684, 15.926], [8.194, 7.076, 16.914], [4.544, 2.209, 12.675], [4.053, 9.276, 17.74], [3.136, 8.22, 19.632], [2.61, 4.969, 14.257], [0.955, 3.878, 17.201], [6.523, 1.549, 18.829], [9.071, 2.386, 15.442]]}, "structure_after_r2SCAN": {"cell_angstrom": [10.5, 10.5, 30.0], "elements": "O O O O O O O O O O Si O O Si O Si O Si Si Si O O Si O Si Si O O O O O O O O O Si Si Si Si O O O O Si Si Si Si O O O O O O Si O Si Si Si O Si Si O O O Si O O O O O O O Hf O O Hf O O O Hf Hf O Hf O Hf Hf Hf Hf O Hf O O Hf O O O Hf Hf Hf O O O O O O O O O O O O Hf Hf O Hf Hf O O O Hf O O Hf O O O O O Hf O O O O O O Hf O O Hf O O O O Hf O Ag O O O O Lu Lu Ag O O O O Ag Ag Ag O Ag Lu O Lu Lu O Lu", "tags": "000000101001100110010111001110000001011111110011010100101011101010111111111211222211112211212122112222211112221211221211111121212122122122112222111111111111111111111111", "positions_angstrom": [[5.554, 1.892, 6.268], [6.562, 4.452, 5.76], [10.26, 9.547, 7.705], [0.335, 1.472, 8.824], [4.855, 10.169, 7.632], [3.696, 0.195, 5.292], [7.666, 4.441, 12.09], [0.95, 10.071, 5.378], [0.856, 9.999, 14.524], [6.982, 8.707, 7.733], [5.445, 3.518, 6.562], [4.716, 3.992, 13.459], [4.901, 0.644, 11.33], [2.313, 3.588, 6.196], [0.058, 5.784, 7.971], [3.477, 7.619, 9.66], [10.566, 5.773, 12.367], [0.138, 5.9, 6.356], [1.889, 1.726, 8.428], [4.542, 7.241, 12.44], [4.656, 7.613, 8.537], [2.18, 6.996, 8.943], [1.786, 3.281, 19.718], [7.964, 3.662, 9.579], [2.177, 0.62, 5.752], [10.296, 10.442, 9.034], [7.892, 1.872, 11.457], [1.964, 10.344, 12.164], [9.968, 3.388, 11.384], [8.821, 9.131, 5.675], [3.919, 3.954, 6.104], [5.776, 3.847, 8.152], [0.394, 7.495, 6.006], [2.238, 0.575, 7.36], [6.264, 9.827, 5.492], [5.812, 9.839, 11.494], [7.304, 8.705, 6.12], [2.303, 10.331, 10.575], [0.827, 6.197, 9.325], [10.51, 8.416, 12.5], [8.939, -0.009, 9.927], [6.465, 5.691, 10.162], [3.462, 6.906, 13.544], [0.704, 4.422, 11.668], [7.601, 5.665, 6.202], [6.919, 4.729, 8.956], [8.548, 0.388, 11.477], [5.006, 8.796, 12.426], [7.612, 5.646, 7.824], [3.901, 6.824, 10.985], [9.173, 5.46, 5.755], [9.84, 0.402, 12.459], [2.057, 3.175, 7.743], [10.387, 9.056, 6.162], [0.924, 9.776, 9.949], [5.102, 0.3, 6.148], [7.098, 5.909, 11.674], [5.566, 8.991, 8.498], [1.209, 4.885, 10.177], [0.558, 9.897, 12.978], [8.395, 3.352, 11.13], [7.103, 7.134, 5.665], [5.932, 6.413, 12.633], [1.957, 2.213, 5.329], [9.928, 7.124, 11.743], [1.336, 4.87, 5.846], [6.038, 9.318, 9.976], [8.304, 6.991, 11.75], [2.681, 1.286, 9.807], [10.341, 7.154, 10.17], [3.329, 9.187, 10.081], [7.339, 9.982, 12.048], [3.515, 6.117, 20.181], [5.286, 2.051, 16.581], [4.766, 7.44, 16.48], [1.812, 7.248, 22.828], [5.302, 6.872, 20.794], [3.959, 0.508, 18.713], [8.811, 5.882, 24.304], [10.562, 4.583, 23.933], [5.314, 1.999, 22.831], [5.314, 5.879, 24.3], [8.564, 8.443, 18.293], [8.373, 4.714, 19.264], [10.447, 5.642, 20.199], [0.64, 0.235, 16.647], [7.06, 9.832, 23.93], [7.064, 4.586, 23.931], [10.404, 9.08, 17.64], [7.004, 5.872, 20.225], [7.06, 8.359, 22.538], [1.606, 7.004, 20.575], [1.811, 1.997, 22.832], [9.506, 4.079, 16.428], [1.81, 8.688, 24.353], [8.81, 0.63, 24.308], [7.106, 0.605, 20.213], [10.461, 0.547, 20.132], [10.56, 9.833, 23.931], [3.563, 3.108, 22.547], [10.562, 3.109, 22.545], [8.809, 8.688, 24.35], [5.315, 3.439, 24.358], [10.922, 3.946, 19.06], [10.931, 1.195, 18.344], [1.528, 9.658, 20.029], [2.379, 9.363, 17.049], [5.308, 0.63, 24.303], [10.562, 8.359, 22.541], [3.562, 8.36, 22.541], [8.812, 9.791, 19.805], [8.811, 7.247, 22.826], [1.566, 8.149, 18.646], [8.784, 6.831, 20.744], [5.311, 7.247, 22.826], [3.563, 4.583, 23.933], [2.217, 4.538, 20.628], [1.812, 5.878, 24.302], [7.432, 2.264, 14.952], [4.55, 5.707, 17.275], [6.497, 4.958, 16.626], [5.616, 10.126, 15.609], [7.017, 0.868, 16.513], [5.679, 9.669, 20.34], [8.812, 3.44, 24.358], [8.84, 1.701, 20.748], [10.559, 5.83, 22.346], [7.189, 6.936, 18.57], [8.812, 1.996, 22.833], [5.447, 1.872, 20.692], [1.811, 3.437, 24.361], [3.554, 0.581, 22.347], [5.057, 4.907, 19.159], [3.562, 5.832, 22.347], [10.557, 0.581, 22.348], [3.763, 10.072, 20.393], [5.311, 8.687, 24.354], [7.059, 0.581, 22.347], [8.296, 5.393, 17.349], [1.607, 1.957, 20.655], [1.809, 0.628, 24.305], [7.063, 5.831, 22.343], [7.064, 3.11, 22.544], [3.56, 9.834, 23.931], [7.079, 9.558, 17.621], [6.816, 8.155, 15.365], [1.038, 2.119, 15.793], [2.754, 6.183, 18.205], [10.342, 6.774, 18.584], [1.345, 5.335, 15.379], [5.752, 3.52, 15.227], [4.881, 2.47, 18.68], [5.14, 2.136, 9.707], [9.159, 0.705, 16.15], [2.778, 3.11, 18.453], [3.794, 4.442, 16.001], [1.795, 3.775, 12.577], [2.61, 8.104, 15.228], [3.897, 10.838, 14.5], [10.513, 6.902, 15.594], [8.574, 7.214, 16.441], [4.705, 2.283, 12.495], [4.695, 9.3, 17.501], [3.604, 8.283, 19.321], [2.869, 4.9, 14.047], [1.296, 3.925, 16.949], [6.95, 1.561, 18.434], [9.522, 2.482, 15.082]]}, "run_times": ["melt and quench of 2 cells with the learned potential PET-MAD, 64 runs (168 atoms): 2,308 to 5,326 s each on 4 vCPUs (AMD EPYC, Intel Xeon).", "r²SCAN relaxation, 125 runs (168 atoms): 147 to 1,434 s each on 16 vCPUs (AMD EPYC, Intel Xeon).", "HSE06 single point, 4 runs (168 atoms): 546 to 1,213 s each on 16 vCPUs (AMD EPYC, Intel Xeon)."]}